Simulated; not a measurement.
{"material": "amorphous Hf₆₂La₃₈ oxide", "family": "amorphous high-κ oxides", "design": {"base": "Hf", "second": "La", "second_percent": 38, "third": null, "third_percent": 0, "fourth": null, "fourth_percent": 0, "nitrogen": 0}, "nominal_atomic_percent": {"Hf": 22.06, "La": 13.52, "O": 64.41}, "method": "One cell of this glass, which learned potentials quenched from the melt and DFT then relaxed. One cell's values scatter about the glass's. Springs kept the hot anions from pairing. So fast a quench leaves more disorder than a real glass has, and the composition may really crystallise or unmix. VASP then calculated the cells in r²SCAN+rVV10 at one k-point, without spin. A cell counts as relaxed if no force is over 0.15 eV/Å. A learned potential proposes how the ions follow a strain or a field, and directions in which it slides are pinned. That can leave one cell's modulus a fifth too high. The moduli are Voigt's averages, an upper bound. Neighbours are counted within 1.32 times the cation's usual distance to its three nearest anions, and their means are over the cations. The mean bond length averages each kind of bond's median. The formation energy is from the elements' crystals and molecules, whose runs had their own cutoff and k-meshes, with no correction. The electrons' responses are plain r²SCAN's. The spectrum is of independent electrons on a finer mesh, with the empty bands raised by HSE06's shift. Tauc's line is fitted where α is 30,000 to 200,000 per cm, and no gap is given where it ends well below the cells' lowest transitions. The index is at 633 nm, from ε∞ in a finite field, with that spectrum's dispersion.", "check_against_measurements": {"summary": "Against measurements on dense films and bulk glasses of oxides and oxynitrides, this method's mean error, and its root-mean-square error in a change, were: density 1% low and 5% (45 cases); Young's modulus 18% low and 21% (29 cases); index 1% high and 3% (34 cases); dielectric constant κ 3% low and 37% (76 cases); Tauc gap 13% low and 23% (31 cases, and 1 with no value). Over amorphous materials of all sorts, they were 1% high and 2% for 50 bond lengths, and 1% high and 13% for 53 coordination numbers. No formation energy or thermal conductivity was compared.", "properties": {"density": {"bar": "met", "least_change_taken_as_resolved": "12%"}, "Young's modulus": {"bar": "missed, with an error in a change of 21% (23% among films), against a bar of 11% and 64% for predicting no change", "least_change_taken_as_resolved": "26%"}, "refractive index": {"bar": "missed, with an error in a change of 4.1% among films, against a bar of 3.5% and 19% for predicting no change", "least_change_taken_as_resolved": "7%"}, "dielectric constant κ": {"bar": "missed, with an error in a change of 37% (45% among films), against a bar of 15% and 90% for predicting no change", "least_change_taken_as_resolved": "57%"}, "Tauc gap": {"bar": "missed, with an error in a change of 23%, against a bar of 9% and 39% for predicting no change", "least_change_taken_as_resolved": "26%"}, "mean bond length": {"bar": "missed, with an error in a change of 2.7% among films, against a bar of 2% and 22% for predicting no change", "least_change_taken_as_resolved": "4%"}, "mean coordination number": {"bar": "missed, with an error in a change of 13% (15% among films), against a bar of 10% and 69% for predicting no change", "least_change_taken_as_resolved": "17%"}}}, "known_limit": "In the comparison with measurements, five of nine films with much La or Zr had a calculated κ of 1.6 to 1.8 times the measured one, though two of LaLuO₃ had a third too little. So a rise in κ that comes from adding either may not be real.", "atoms_in_the_cell": {"Hf": 23, "La": 14, "O": 67}, "density_g_per_cm3": 8.051, "youngs_modulus_gpa": 92.079, "mean_coordination": 6.351, "mean_bond_length_angstrom": 2.263, "formation_energy_ev_per_atom": -3.745, "static_dielectric_constant": 23.231, "refractive_index": 2.068, "tauc_gap_ev": 5.359, "bulk_modulus_gpa": 86.478, "shear_modulus_gpa": 34.812, "electronic_dielectric_constant": 4.154, "hse06_gap_between_levels_at_gamma_ev": 5.096, "failures": [], "structure_from_the_learned_potential": {"cubic_cell_side_angstrom": 11.383, "positions_angstrom": {"Hf": [[7.812, 6.951, 9.74], [2.614, 4.101, 3.487], [0.587, 0.322, 8.198], [6.173, 0.344, 10.273], [8.347, 6.523, 3.261], [8.894, 1.068, 0.631], [0.748, 3.218, 6.632], [1.794, 4.694, 10.153], [7.276, 3.643, 11.206], [1.134, 2.427, 1.001], [5.591, 3.758, 8.491], [2.438, 8.986, 9.189], [7.113, 9.284, 1.324], [6.487, 4.222, 2.773], [3.176, 1.796, 9.25], [10.227, 9.597, 2.795], [10.361, 0.214, 5.514], [11.263, 6.199, 4.82], [5.339, 8.402, 8.203], [10.087, 4.662, 10.396], [7.447, 0.487, 4.033], [1.771, 0.921, 3.81], [11.004, 6.801, 8.086]], "La": [[8.354, 8.895, 6.488], [4.846, 6.415, 0.089], [5.385, 8.039, 4.1], [1.808, 8.96, 5.077], [4.464, 11.112, 6.639], [3.581, 9.999, 1.315], [5.128, 2.848, 5.44], [10.107, 9.511, 10.503], [4.574, 1.936, 1.607], [9.851, 3.117, 3.417], [8.569, 1.576, 8.156], [3.125, 5.916, 6.873], [7.975, 5.306, 6.516], [1.231, 7.175, 1.546]], "O": [[3.66, 7.427, 5.278], [4.269, 1.083, 10.777], [2.668, 8.757, 11.154], [5.996, 7.804, 10.048], [11.136, 8.105, 3.916], [5.942, 9.18, 6.335], [2.976, 10.947, 4.679], [6.471, 5.079, 9.799], [3.437, 9.21, 7.412], [5.226, 4.868, 6.841], [1.532, 5.813, 3.615], [5.583, 10.361, 8.837], [8.966, 1.625, 5.178], [10.796, 4.358, 5.59], [0.492, 10.56, 6.582], [10.77, 1.914, 7.555], [2.217, 0.763, 1.764], [5.579, 4.073, 0.889], [2.39, 3.959, 5.608], [8.171, 3.796, 1.677], [9.268, 10.955, 7.14], [5.339, 8.291, 1.582], [9.012, 10.502, 1.211], [8.173, 0.092, 10.185], [9.115, 2.87, 10.46], [9.479, 5.302, 8.562], [0.989, 6.955, 6.452], [0.144, 10.911, 3.741], [6.253, 0.748, 5.638], [1.94, 1.801, 7.628], [0.488, 1.677, 5.202], [2.876, 3.54, 1.515], [8.571, 5.568, 11.155], [2.392, 11.112, 9.104], [1.7, 2.576, 10.382], [0.168, 6.127, 10.005], [6.553, 2.357, 9.625], [8.564, 8.355, 2.572], [0.596, 8.523, 8.811], [10.686, 1.76, 1.16], [8.142, 8.319, 11.202], [10.917, 0.087, 9.805], [4.626, 4.552, 3.687], [3.686, 7.271, 8.912], [7.009, 7.202, 7.799], [3.408, 2.141, 3.895], [1.104, 4.687, 8.137], [0.921, 2.899, 3.017], [5.867, 10.625, 0.49], [6.648, 6.213, 2.332], [4.638, 1.961, 7.809], [7.489, 7.212, 4.901], [11.235, 8.954, 1.184], [6.229, 2.235, 3.387], [3.655, 3.951, 9.339], [6.923, 1.691, 0.556], [9.839, 6.889, 6.281], [0.321, 4.241, 0.24], [8.63, 1.252, 2.62], [6.518, 10.278, 3.156], [7.806, 4.589, 4.27], [7.19, 3.26, 7.235], [2.646, 5.945, 0.027], [2.616, 8.572, 2.753], [9.383, 7.955, 8.784], [9.025, 10.379, 4.477], [10.133, 5.639, 3.203]]}}, "structure_relaxed_by_dft": {"cubic_cell_side_angstrom": 11.367, "positions_angstrom": {"Hf": [[7.776, 6.947, 9.716], [2.632, 4.072, 3.509], [0.528, 0.269, 8.227], [6.154, 0.331, 10.26], [8.33, 6.503, 3.231], [8.911, 1.081, 0.606], [0.747, 3.172, 6.625], [1.815, 4.706, 10.141], [7.284, 3.642, 11.173], [1.144, 2.45, 1.003], [5.572, 3.75, 8.498], [2.405, 8.993, 9.185], [7.112, 9.312, 1.351], [6.487, 4.203, 2.753], [3.136, 1.787, 9.228], [10.227, 9.569, 2.784], [10.389, 0.2, 5.505], [11.237, 6.183, 4.837], [5.285, 8.396, 8.149], [10.099, 4.662, 10.356], [7.468, 0.5, 4.043], [1.784, 0.901, 3.78], [10.934, 6.884, 8.082]], "La": [[8.301, 8.905, 6.45], [4.84, 6.426, 0.124], [5.342, 7.999, 4.081], [1.816, 8.928, 5.085], [4.461, 11.127, 6.59], [3.553, 9.965, 1.345], [5.17, 2.866, 5.441], [10.049, 9.518, 10.501], [4.586, 1.916, 1.59], [9.859, 3.104, 3.413], [8.528, 1.542, 8.109], [3.083, 5.839, 6.89], [7.943, 5.315, 6.512], [1.19, 7.095, 1.59]], "O": [[3.667, 7.426, 5.376], [4.265, 1.107, 10.742], [2.717, 8.73, 11.125], [5.928, 7.784, 9.99], [11.143, 8.087, 3.902], [5.911, 9.184, 6.297], [3.015, 10.891, 4.592], [6.48, 5.078, 9.783], [3.416, 9.276, 7.426], [5.23, 4.872, 6.846], [1.549, 5.787, 3.686], [5.588, 10.357, 8.801], [8.973, 1.603, 5.175], [10.781, 4.343, 5.59], [0.548, 10.545, 6.547], [10.741, 1.856, 7.505], [2.211, 0.763, 1.74], [5.582, 4.048, 0.876], [2.415, 3.88, 5.623], [8.176, 3.788, 1.661], [9.339, 10.899, 7.166], [5.355, 8.295, 1.594], [9.015, 10.49, 1.204], [8.15, 0.068, 10.162], [9.115, 2.877, 10.402], [9.445, 5.363, 8.55], [0.964, 6.954, 6.485], [0.169, 10.885, 3.712], [6.316, 0.757, 5.691], [1.891, 1.722, 7.628], [0.498, 1.669, 5.16], [2.892, 3.536, 1.525], [8.585, 5.564, 11.132], [2.343, 11.102, 9.16], [1.703, 2.6, 10.381], [0.199, 6.137, 9.929], [6.538, 2.34, 9.601], [8.557, 8.346, 2.566], [0.529, 8.623, 8.82], [10.661, 1.845, 1.174], [8.071, 8.304, 11.194], [10.86, 0.16, 9.879], [4.633, 4.555, 3.669], [3.603, 7.255, 8.839], [6.983, 7.209, 7.771], [3.427, 2.119, 3.902], [1.125, 4.586, 8.126], [0.941, 2.899, 3.019], [5.827, 10.642, 0.524], [6.623, 6.195, 2.305], [4.591, 1.981, 7.775], [7.463, 7.205, 4.866], [11.216, 8.905, 1.169], [6.249, 2.215, 3.384], [3.653, 3.965, 9.325], [6.941, 1.691, 0.536], [9.805, 6.913, 6.256], [0.336, 4.29, 0.249], [8.636, 1.228, 2.601], [6.533, 10.265, 3.185], [7.807, 4.588, 4.249], [7.171, 3.259, 7.224], [2.648, 5.946, 0.065], [2.66, 8.459, 2.761], [9.317, 7.997, 8.766], [9.041, 10.354, 4.477], [10.141, 5.648, 3.185]]}}, "run_times": ["melt and quench on the learned potential PET-MAD-S 1.6 (with VASP's single points, to correct its pressure), 4 runs (101 to 104 atoms): 6,205 to 7,041 s each on 4 vCPUs (AMD EPYC).", "r²SCAN+rVV10 relaxation in VASP, 6 runs (101 to 104 atoms): 483 to 1,782 s each on 16 vCPUs (AMD EPYC, Intel Xeon).", "r²SCAN response to a field in VASP, 4 runs (101 to 104 atoms): 1,799 to 3,819 s each on 16 vCPUs (AMD EPYC, Intel Xeon).", "r²SCAN+rVV10 force constants in VASP, 4 runs (101 to 104 atoms): 1,276 to 2,203 s each on 16 vCPUs (AMD EPYC, Intel Xeon).", "r²SCAN+rVV10 elastic constants in VASP, 6 runs (101 to 104 atoms): 1,831 to 4,080 s each on 16 vCPUs (AMD EPYC, Intel Xeon).", "HSE06 levels in VASP, 4 runs (101 to 104 atoms): 395 to 624 s each on 16 vCPUs (AMD EPYC, Intel Xeon).", "r²SCAN optical spectrum in VASP, 4 runs (101 to 104 atoms): 821 to 1,471 s each on 16 vCPUs (AMD EPYC, Intel Xeon).", "melt and quench on the learned potential PET-MAD-S 1.6, 2 runs (104 atoms): 5,482 to 7,684 s each on 4 vCPUs (AMD EPYC, Intel Xeon)."]}